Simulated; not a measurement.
{"formula": "MnInF5", "space_group": "C2/c", "property": "relaxed structure and formation energy", "method": {"name": "r²SCAN+U (U = 1.7 eV on Mn)", "program": "dft", "known_error": "On oxides and halides with a U in our tests, it missed measured formation enthalpies by 0.03 eV per atom and volumes by 1% on average. Its competing phases and elements may have used any of our builds. Put on one zero, their energies agreed within 0.13 meV per atom in nine of ten, but about one magnetic run in fifty ended in another state."}, "notes": ["A learned potential took the relaxation's first steps, and DFT finished it. No distortion of lower symmetry was looked for, except any that an order of spins or orbitals brings, so the crystal may be unstable against one.", "The hull is built from a list of measured and predicted phases of these elements, in the same method. Most of those were relaxed by a learned potential and then loosely by DFT, which in a few left the potential's cell as it was.", "The energies of the metals with a U, and of O₂, F₂ and Cl₂, each have a shift that is fitted to measured formation enthalpies.", "In our tests on fluorides of Cr and Co, the method favoured the metal's higher valence by about 0.2 eV per metal atom, which bears on the energy above the hull.", "A label such as F1 counts that element's sites, in the structure's order.", "The formation energy is relative to Mn's fitted energy, tetragonal In and F₂'s fitted energy.", "In our tests on five chlorides and bromides, the gap in r²SCAN with a U was up to 1.5 eV too narrow. We have tested no fluoride, whose gap may be several eV too narrow.", "r²SCAN+U can choose the wrong magnetic order, or give one to a crystal that really has none."], "caution": "Some of these results are doubtful; see the notes after them.", "values": {"formation_energy_eV_per_atom": -2.838, "energy_above_hull_meV_per_atom": 39, "band_gap_eV": 2.64, "gap_is_direct": true, "least_direct_gap_eV": 2.64, "density_g_per_cm3": 4.25, "volume_Å3_per_atom": 14.79, "magnetic_order": "antiferromagnetic", "kind_of_order_is_decided_in_this_method": true, "net_moment_μB_per_formula_unit": 0.0, "dimensions_of_bonding": 3, "is_polar": false, "nearest_neighbours_Å": {"Mn–F": 2.02, "In–F": 2.04}, "neighbours": {"Mn": "7 F (5 at 2.02 to 2.29 and 2 at 2.65 Å) [distorted MnF₇ pentagonal bipyramid]", "In": "6 F (2 at 2.04, 2 at 2.06 and 2 at 2.12 Å) [InF₆ octahedron, angles 81 to 99°]", "F1": "2 In at 2.12 Å and 1 Mn at 2.29 Å", "F2": "1 In at 2.06 Å and 2 Mn at 2.11 and 2.65 Å", "F3": "1 Mn at 2.02 Å and 1 In at 2.04 Å (Mn–F–In 166°)"}, "shortest_distances_of_other_pairs_Å": {"Mn–In": 3.66, "In–In": 3.93, "Mn–Mn": 3.95}, "lowest_mixture_of_other_formulas": [{"formula": "InF3", "space_group": "R-3c", "share_of_atoms": 0.571, "formation_energy_eV_per_atom": -2.82, "structure_is_from": "the Materials Project"}, {"formula": "MnF2", "space_group": "P4_2/mnm", "share_of_atoms": 0.429, "formation_energy_eV_per_atom": -2.953, "structure_is_from": "the Materials Project"}], "energy_above_that_mixture_meV_per_atom": 39}, "structure": {"cell": {"a": 8.978, "b": 6.526, "c": 7.869, "beta": 116.07}, "sites": [["Mn", "4e", 0, 0.472, 0.25], ["In", "4a", 0, 0, 0], ["F", "4e", 0, 0.1211, 0.25], ["F", "8f", 0.0262, 0.3068, 0.9563], ["F", "8f", 0.2498, 0.4532, 0.3602]], "relaxed_in": "r²SCAN+U (U = 1.7 eV on Mn)", "before_relaxation": {"source": "a calculated one from the Alexandria database", "space_group": "C2/c", "cell": {"a": 9.098, "b": 6.619, "c": 8.003, "beta": 116}, "sites": [["Mn", "4e", 0, 0.4735, 0.25], ["In", "4a", 0, 0, 0], ["F", "4e", 0, 0.1233, 0.25], ["F", "8f", 0.0242, 0.3067, 0.9551], ["F", "8f", 0.2498, 0.4561, 0.3611]]}}, "notes_on_the_results": {"notes": ["In a separate calculation of its elastic constants at 0 K, a strain lowered the structure's energy, so it came out mechanically unstable. These values are for it undistorted.", "Through its 7 F, Mn shares edges with 2 Mn and 2 In, and corners with 4 In. Through its 6 F, In shares edges with 2 Mn, and corners with 4 Mn and 2 In (In–F–In 136°).", "Another structure of this formula, one built by analogy in space group Cmcm, lies 34 meV per atom above the crystal.", "Occupations of the d shells' natural orbitals, out of 1 for each spin, with U = 1.7 eV on Mn: Mn, majority 1.00 × 3, 0.99, 0.98 and minority 0.07, 0.04, 0.03 × 2, 0.02.", "The band gap is direct, at Γ. The valence bands are as high at the zone-boundary point k = (0, 0, 0.5), to within 0.01 eV. Here k is in the reciprocal axes of the conventional cell."]}, "run_times": {"relaxation_and_ground_state": ["The learned potential PET-OMat, first guess at the structure, which DFT may not use (14 atoms): 11 s on 4 vCPUs (Intel Xeon).", "r²SCAN+U single point, 6 runs (14 atoms, spin-polarised): from 15 s to 21 s (both of those: 48 k-points, light settings) on 4 vCPUs (AMD EPYC), summing to 1.9 min.", "r²SCAN+U single point, 10 runs (spin-polarised): from 7 s (28 atoms, 24 k-points, light settings) to 18 s (14 atoms, 192 k-points) on 16 vCPUs (AMD EPYC), summing to 1.7 min.", "r²SCAN+U relaxation (14 atoms, 48 k-points, spin-polarised, 6 steps): 16 s on 16 vCPUs (AMD EPYC).", "r²SCAN+U single point with band energies, 2 runs (14 atoms, 192 k-points, spin-polarised): 18 s (bands at 11 k-points) and 27 s (bands at 108 k-points) on 16 vCPUs (AMD EPYC).", "Together these used 52 vCPU-minutes."]}}